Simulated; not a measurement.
{"formula": "MgFeSiO4", "space_group": "Pnma", "property": "refractive index and optical absorption", "method": {"name": "r²SCAN+U by independent particles, moved to HSE06's gap, without excitons, local fields, phonons or spin–orbit coupling", "program": "dft", "known_error": "We have no test on magnets, and in our tests on 54 other crystals with direct gaps over 1.2 eV, it missed the refractive index measured below the gap by 3% on average."}, "notes": ["In a magnet one shift for all transitions is crude, and those within an ion's own shell, which colour many such crystals, are missing.", "The onsets share the error of HSE06's gap. In our tests on 44 magnetic insulators of 3d metals, HSE06 missed the measured gap, mostly an edge of absorption, by 0.7 eV on average, and was usually too wide.", "The remaining notes are on the crystal's structure and ground state.", "In our tests on oxides, the gap in r²SCAN with a U missed measured ones by 0.5 eV on average, and was about as often too wide as too narrow.", "r²SCAN+U can choose the wrong magnetic order, or give one to a crystal that really has none."], "values": {"refractive_index_at_long_wavelengths": 1.74, "electronic_permittivity": 3.04, "refractive_index_at_589_nm": 1.76, "refractive_index_at_589_nm_by_polarisation": {"along a": 1.74, "along b": 1.77, "along c": 1.78}, "birefringence_at_long_wavelengths": 0.042, "birefringence_at_589_nm": 0.044, "abbe_number": 51, "onset_of_direct_absorption_at_1_per_μm_eV": 4.9, "onset_above_band_gap_eV": 0.97, "onset_of_direct_absorption_at_10_per_μm_eV": 6.32, "direct_absorption_at_589_nm_per_μm": 0, "efficiency_of_an_ideal_solar_cell_0.5_μm_thick_by_direct_absorption_percent": 0.0}, "structure": {"cell": {"a": 10.32, "b": 5.982, "c": 4.832}, "sites": [["Mg", "4c", 0.2226, 0.25, 0.4939], ["Fe", "4a", 0, 0, 0], ["Si", "4c", 0.4017, 0.25, 0.9301], ["O", "4c", 0.0498, 0.25, 0.7014], ["O", "4c", 0.4024, 0.25, 0.2672], ["O", "8d", 0.1676, 0.5342, 0.285]], "relaxed_in": "r²SCAN+U (U = 2.5 eV on Fe)", "starting_structure": "a calculated one from the Materials Project"}, "ground_state": {"method": "r²SCAN+U", "program": "dft", "energy_above_hull_meV_per_atom": 2, "magnetic_order": "antiferromagnetic"}, "notes_on_the_results": {"notes": ["Every transition is moved up by 0.59 eV, which makes the least direct gap 3.92 eV, as in HSE06. That is also its band gap.", "The transition across r²SCAN+U's least direct gap, at Γ, is forbidden or nearly so: its Kane energy 2|p|²/m is under 0.01 eV. The first transition at that point whose mean Kane energy is 1 eV or more lies 2.38 eV higher.", "Direct absorption that is under 1 per μm, but can still matter in a thick piece, begins at the least direct gap of 3.92 eV.", "Some polarisation reaches 1 per μm at 4.89 eV, and at 5.29 eV all of them do, a spread of 0.39 eV. By axis, it is first reached at 5.20 eV along a, 4.89 eV along b and 4.89 eV along c. In between, the strongest absorption falls back to 0.30 per μm, at 5.14 eV.", "Up to 11 eV, the mean ε₂, smoothed by 0.1 eV, has peaks of 1.9 at 7.4 eV and 2.7 at 8.4 eV."]}, "run_times": {"this_property": ["HSE06 single point with band energies (28 atoms, 16 k-points, bands at 4 k-points, spin-polarised): 95 s on 16 vCPUs (AMD EPYC).", "r²SCAN+U single point with independent-particle optics (28 atoms, 140 k-points, 70-point k-mesh for the optics, 199 bands, k·p interpolation between the k-points, spin-polarised): 46 s on 16 vCPUs (AMD EPYC).", "r²SCAN+U single point with independent-particle optics (28 atoms, 140 k-points, 1 k-point for the optics, 61 empty bands, spin-polarised): 75 s on 16 vCPUs (AMD EPYC).", "Together these used 58 vCPU-minutes."]}}